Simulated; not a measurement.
{"formula": "SrNbV2O8", "space_group": "P-3m1", "property": "relaxed structure and formation energy", "method": {"name": "r²SCAN+U (U = 1 eV on V)", "program": "dft", "known_error": "On oxides and halides with a U in our tests, it missed measured formation enthalpies by 0.03 eV per atom and volumes by 1% on average. Its competing phases and elements may have used any of our builds. Put on one zero, their energies agreed within 0.13 meV per atom in nine of ten, but about one magnetic run in fifty ended in another state."}, "notes": ["A learned potential took the relaxation's first steps, and DFT finished it. No distortion of lower symmetry was looked for, except any that an order of spins or orbitals brings, so the crystal may be unstable against one.", "The hull is built from a list of measured and predicted phases of these elements, in the same method. Most of those were relaxed by a learned potential and then loosely by DFT, which in a few left the potential's cell as it was.", "The energies of the metals with a U, and of O₂, F₂ and Cl₂, each have a shift that is fitted to measured formation enthalpies.", "The states at the Fermi level are averaged over about 0.1 eV.", "A label such as O1 counts that element's sites, in the structure's order.", "The formation energy is relative to fcc Sr (ferromagnetic in r²SCAN, unlike the real metal; the moments lower that metal by about 8 meV per Sr atom), bcc Nb, V's fitted energy and O₂'s fitted energy.", "Our list of phases has no other structure of this formula, so none was compared.", "r²SCAN+U can choose the wrong magnetic order, or give one to a crystal that really has none."], "caution": "Some of these results are doubtful; see the notes after them.", "structure": {"cell": {"a": 5.565, "c": 6.794}, "sites": [["Sr", "1a", 0, 0, 0], ["Nb", "1b", 0, 0, 0.5], ["V", "2d", "1/3", "2/3", 0.2338], ["O", "2d", "1/3", "2/3", 0.9923], ["O", "6i", 0.1612, 0.8388, 0.318]], "relaxed_in": "r²SCAN+U (U = 1 eV on V)", "before_relaxation": {"source": "a calculated one from the Alexandria database", "space_group": "P-3m1", "cell": {"a": 5.668, "c": 6.873}, "sites": [["Sr", "1a", 0, 0, 0], ["Nb", "1b", 0, 0, 0.5], ["V", "2d", "1/3", "2/3", 0.2346], ["O", "2d", "1/3", "2/3", 0.9914], ["O", "6i", 0.1607, 0.8393, 0.3173]]}}, "values": {"formation_energy_eV_per_atom": -2.755, "energy_above_hull_meV_per_atom": 91, "band_gap_eV": 0.0, "states_at_fermi_level_per_eV_per_atom": 0.15, "unenhanced_sommerfeld_coefficient_mJ_per_K2_per_mol_of_atoms": 0.36, "density_g_per_cm3": 3.74, "volume_Å3_per_atom": 15.18, "magnetic_order": "ferromagnetic", "kind_of_order_is_decided_in_this_method": false, "net_moment_μB_per_formula_unit": 1.0, "dimensions_of_bonding": 3, "is_polar": false, "nearest_neighbours_Å": {"V–O": 1.64, "Nb–O": 1.99, "Sr–O": 2.66}, "neighbours": {"Sr": "12 O (6 at 2.66 and 6 at 3.21 Å)", "Nb": "6 O at 1.99 Å [NbO₆ octahedron, angles 85 to 95°]", "V": "4 O (1 at 1.64 and 3 at 1.76 Å) [VO₄ tetrahedron]", "O1": "1 V at 1.64 Å and 3 Sr at 3.21 Å", "O2": "1 V at 1.76 Å, 1 Nb at 1.99 Å (V–O–Nb 161°) and 1 Sr at 2.66 Å"}, "shortest_distances_of_other_pairs_Å": {"Sr–Nb": 3.4, "Sr–V": 3.58, "Nb–V": 3.69}, "lowest_mixture_of_other_formulas": [{"formula": "Sr2V3O9", "space_group": "Cc", "share_of_atoms": 0.389, "formation_energy_eV_per_atom": -2.845, "structure_is_from": "the Materials Project"}, {"formula": "SrNb2O6", "space_group": "P2_1/c", "share_of_atoms": 0.25, "formation_energy_eV_per_atom": -3.23, "structure_is_from": "the Materials Project"}, {"formula": "NbVO5", "space_group": "P2_1/c", "share_of_atoms": 0.194, "formation_energy_eV_per_atom": -2.679, "structure_is_from": "the Materials Project"}, {"formula": "VO2", "space_group": "P2_1/c", "share_of_atoms": 0.167, "formation_energy_eV_per_atom": -2.465, "structure_is_from": "our own calculations"}], "energy_above_that_mixture_meV_per_atom": 91}, "notes_on_the_results": {"notes": ["Through its 12 O, Sr shares faces with 2 Nb, and edges with 6 Sr and 6 V. Through its 6 O, Nb shares faces with 2 Sr, and corners with 6 V. Through its 4 O, V shares edges with 3 Sr, and corners with 3 Nb.", "The magnetic order is undecided, since the lowest states are too close to rank with confidence.", "The Nb and V ions lie on a symmetry axis and, by a rough count from the net moment, may have their d level partly filled, and no run started from a Jahn–Teller distortion that alternates from ion to ion. So r²SCAN+U could have missed a gap that needs such a distortion, or an order of the orbitals or charges.", "Occupations of the d shells' natural orbitals, out of 1 for each spin, with U = 1 eV on V: V, majority 0.42 × 2, 0.36, 0.32 × 2 and minority 0.34, 0.31 × 2, 0.24 × 2.", "The electrons with a U may settle in several states, and this is the lowest that a search found in this cell.", "Its Fermi level lies about 0.6 eV above a gap of about 2.5 eV, with 1 electron between them for every 12 atoms.", "The crystal comes out as a metal with its U, which suits insulators: a U favours moments, and an order of charges or orbitals that would open a gap can be missed."]}, "run_times": {"relaxation_and_ground_state": ["The learned potential PET-OMat, first guess at the structure, which DFT may not use (12 atoms): 8 s on 4 vCPUs (Intel Xeon).", "r²SCAN+U single point, 8 runs (12 atoms): from 8 s (36 k-points, spin-polarised, light settings) to 22 s (144 k-points, spin-polarised, light settings) on 4 vCPUs (AMD EPYC), summing to 94 s.", "r²SCAN+U single point, 9 runs (spin-polarised): from 11 s to 25 s (both of those: 24 atoms, 72 k-points, light settings) on 16 vCPUs (AMD EPYC), summing to 2.2 min.", "r²SCAN+U search for the lowest filling of the orbitals, 2 runs (12 atoms, 18 k-points, spin-polarised, light settings): 9 s each on 4 vCPUs (AMD EPYC).", "r²SCAN+U relaxation (12 atoms, 288 k-points, spin-polarised, 6 steps): 17 s on 16 vCPUs (AMD EPYC).", "r²SCAN+U single point with band energies, 2 runs (12 atoms, 486 k-points, spin-polarised): 10 s (bands at 3 k-points) and 23 s (bands at 131 k-points) on 16 vCPUs (AMD EPYC).", "Together these used 56 vCPU-minutes."]}}